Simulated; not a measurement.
{"formula": "Ca2Ti3O8", "space_group": "C2/m", "property": "Seebeck coefficient against doping and temperature", "of": {"carriers": "holes"}, "method": {"name": "Boltzmann equation at a constant relaxation time, on HSE06's bands with spin–orbit coupling, as our own script fitted them to its levels and r²SCAN's", "program": "The DFT code and BoltzTraP2 26.3.1"}, "notes": ["BoltzTraP2 interpolated the bands from 330 k-points that symmetry leaves distinct, and misses further points near the edges by about 2 meV.", "Each mass is that of one parabolic band with as many holes and the same conductivity or Seebeck coefficient.", "The values without an axis are for grains of all orientations side by side. In so low a symmetry the axes are the conductivity's principal ones, which are found anew at each doping and temperature.", "While one sign of carrier conducts, the coefficient depends on how the relaxation time changes with energy, and not on its length. The second set of values has scattering in proportion to the density of states, which in doped crystals missed measurements by more, nearly always falling short, and sometimes had the wrong sign.", "Doping only moves the Fermi level in the static crystal's bands, which is crude at 10²¹ per cm³. Phonon drag and polarons are left out, and whether the crystal can be so doped or so heated isn't calculated.", "The remaining notes are on the crystal's structure and ground state.", "In a wide-gap oxide of Ti, V, Nb, Ta, Mo or W, the gap in r²SCAN is typically 0 to 15% below the measured edge of absorption, by our tests."], "caution": "Some of these results are doubtful; see the notes after them.", "values": {"net_doping_per_cm3": [1e+18, 1e+19, 1e+20, 1e+21], "seebeck_coefficient_microvolt_per_K": {"300 K": [708, 510, 316, 143], "600 K": [792, 593, 396, 202], "900 K": [833, 635, 436, 240]}, "seebeck_coefficient_with_scattering_by_density_of_states_microvolt_per_K": {"300 K": [610, 413, 222, 79], "600 K": [725, 526, 330, 146], "900 K": [781, 583, 385, 193]}, "seebeck_coefficient_by_axis_microvolt_per_K": {"best conducting": {"300 K": [688, 490, 297, 133], "600 K": [789, 591, 394, 204], "900 K": [836, 638, 439, 244]}, "second": {"300 K": [705, 508, 314, 152], "600 K": [789, 591, 393, 198], "900 K": [830, 632, 434, 238]}, "third": {"300 K": [746, 548, 350, 146], "600 K": [798, 600, 401, 202], "900 K": [833, 634, 436, 238]}}, "conductivity_over_relaxation_time_1e18_per_ohm_m_s": {"300 K": [0.013, 0.13, 1.3, 11], "600 K": [0.0092, 0.092, 0.91, 8.3], "900 K": [0.0068, 0.068, 0.68, 6.3]}, "conductivity_over_relaxation_time_by_axis_1e18_per_ohm_m_s": {"best conducting": {"300 K": [0.017, 0.17, 1.6, 13], "600 K": [0.011, 0.11, 1.1, 9.6], "900 K": [0.008, 0.08, 0.79, 7.4]}, "second": {"300 K": [0.012, 0.12, 1.2, 10], "600 K": [0.0087, 0.087, 0.86, 7.8], "900 K": [0.0064, 0.064, 0.63, 5.9]}, "third": {"300 K": [0.0098, 0.099, 1.0, 10], "600 K": [0.0081, 0.081, 0.81, 7.6], "900 K": [0.0061, 0.061, 0.61, 5.7]}}, "fermi_level_below_the_valence_band_top_eV": {"300 K": [-0.14, -0.08, -0.02, 0.06], "600 K": [-0.36, -0.24, -0.12, 0.01], "900 K": [-0.59, -0.42, -0.24, -0.05]}, "conductivity_mass_in_electron_masses": {"300 K": [2.2, 2.2, 2.2, 2.5], "600 K": [3.1, 3.1, 3.1, 3.4], "900 K": [4.1, 4.1, 4.2, 4.4]}, "seebeck_mass_in_electron_masses": {"300 K": [5.3, 5.3, 5.4, 5.7], "600 K": [5.0, 5.0, 5.0, 4.9], "900 K": [4.6, 4.6, 4.6, 4.5]}, "highest_power_factor_over_relaxation_time_1e10_W_per_m_K2_s": {"300 K": 23, "600 K": 34, "900 K": 36}, "doping_at_that_power_factor_per_cm3": {"300 K": 8e+20, "600 K": 1e+21, "900 K": 1e+21}, "seebeck_coefficient_at_that_power_factor_microvolt_per_K": {"300 K": 156, "600 K": 202, "900 K": 240}, "gap_of_these_bands_eV": 4.42}, "structure": {"cell": {"a": 11.134, "b": 6.07, "c": 5.05, "beta": 110.51}, "sites": [["Ca", "4i", 0.2747, 0, 0.8382], ["Ti", "2a", 0, 0, 0], ["Ti", "4h", 0, 0.2662, 0.5], ["O", "4i", 0.0994, 0, 0.4054], ["O", "4i", 0.3965, 0, 0.548], ["O", "8j", 0.1037, 0.2201, 0.8933]], "relaxed_in": "r²SCAN", "starting_structure": "a calculated one from the Materials Project"}, "ground_state": {"method": "r²SCAN", "program": "dft", "energy_above_hull_meV_per_atom": 9, "magnetic_order": "none"}, "notes_on_the_results": {"notes": ["The bands are r²SCAN's, corrected by a fit to HSE06's own levels at 42 k-points. Near the edges the fit misses a point that is left out of it by about 4 meV, on average.", "The bands have a gap of 4.42 eV, against a gap of 3.24 eV in r²SCAN with spin–orbit coupling.", "Within 0.3 eV of their top, the valence bands have maxima at a point near k = (0, 0.56, 0) (2 valleys), at the zone-boundary point k = (0.5, 0.5, −0.5) (one valley, 0.04 eV lower), at a point near k = (0.33, 0, −0.33) (2 valleys, 0.10 eV lower), at the zone-boundary point k = (1, 0, 0) (one valley, 0.19 eV lower) and further off at other points. Here k is in the reciprocal axes of the conventional cell. Valleys with a barrier of under 15 meV between them count as one.", "The highest power factor is sought among the dopings of 10¹⁷ to 10²¹ per cm³ that give the coefficient the carriers' own sign, and leave the Fermi level within 0.5 eV of the gap. At 600 and 900 K it is still rising at one of those limits."], "on_the_method": {"known_error": "In our only tests with gaps over 1 eV in r²SCAN, on three oxides and TiCoSb, whose gaps reach 2.2 eV, it fell short of all 14 measured coefficients, typically by a third."}}, "run_times": {"this_property": ["r²SCAN+SOC single point with band energies, 6 runs (13 atoms, 60 k-points): from 9 s (bands at 12 k-points) to 30 s (bands at 100 k-points) on 16 vCPUs (AMD EPYC), summing to 1.9 min.", "Gaussian-process model of a hybrid's correction to the bands, 3 runs: 2 to 3 s each on 4 vCPUs (AMD EPYC), summing to 7 s.", "HSE06+SOC single point with band energies, 2 runs (13 atoms, 30 k-points, light settings): 83 s (bands at 12 k-points) and 95 s (bands at 18 k-points) on 16 vCPUs (AMD EPYC).", "BoltzTraP2, band interpolation and Boltzmann transport (13 atoms, 14 bands, 330 irreducible k-points): 7 s on 4 vCPUs (AMD EPYC).", "BoltzTraP2, band interpolation and search for valleys (13 atoms, 14 bands, 330 irreducible k-points): 3 s on 4 vCPUs (AMD EPYC).", "Together these used 78 vCPU-minutes."]}}